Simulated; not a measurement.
{"formula": "CsRb2TlBr4", "space_group": "P2/m", "property": "effective masses", "method": {"name": "r²SCAN+rVV10 without spin–orbit coupling or phonons, as the bare bands' conductivity masses, averaged over each edge's carriers at 300 K", "program": "The DFT code and BoltzTraP2 26.3.1"}, "notes": ["A carrier's mass is the harmonic mean over directions.", "The distance to the next band is the least at one k-point, among the states within 0.1 eV of the edge.", "Spin–orbit coupling on its heavy atoms can change the masses markedly.", "Coordinates of k are in the reciprocal axes of the conventional cell.", "The remaining notes are on the crystal's structure and ground state.", "Without spin–orbit coupling, the gap in r²SCAN+rVV10 of a halide of Tl or Pb is typically about 10% too narrow.", "With spin–orbit coupling a gap in r²SCAN+rVV10 is usually too narrow, so it needn't be nearer the real one than the gap without."], "caution": "Some of these results are doubtful; see the notes after them.", "values": {"electron_mass_mₑ": 0.67, "electron_masses_by_direction_mₑ": {"along b": 0.42, "at 17° from the normal to the ab plane": 0.66, "at 17° from a": 1.6}, "electron_density_of_states_mass_mₑ": 0.74, "effective_density_of_conduction_states_at_300_K_per_cm3": 1.6e+19, "conduction_bottom_at": "zone-boundary point k = (0.5, 0, 0)", "distance_to_the_next_conduction_band_eV": 0.73, "hole_mass_mₑ": 4.9, "hole_masses_by_direction_mₑ": {"at 5° from c": 3.1, "along b": 5.6, "at 5° from the normal to the bc plane": 8.5}, "hole_density_of_states_mass_mₑ": 8.9, "effective_density_of_valence_states_at_300_K_per_cm3": 6.7e+20, "valence_top_at": "zone-boundary point k = (0, 0, 0.5)", "distance_to_the_next_valence_band_eV": 0.44}, "structure": {"cell": {"a": 8.413, "b": 4.859, "c": 8.446, "beta": 109.34}, "sites": [["Cs", "1a", 0, 0, 0], ["Rb", "1f", 0, 0.5, 0.5], ["Rb", "1g", 0.5, 0, 0.5], ["Tl", "1e", 0.5, 0.5, 0], ["Br", "2m", 0.2608, 0, 0.7501], ["Br", "2n", 0.2647, 0.5, 0.2578]], "relaxed_in": "r²SCAN+rVV10", "starting_structure": "a calculated one from the Alexandria database"}, "ground_state": {"method": "r²SCAN+rVV10", "program": "dft", "energy_above_hull_meV_per_atom": 31, "magnetic_order": "none"}, "notes_on_the_results": {"on_the_method": {"known_error": "We have no test on bands as narrow as its holes', whose masses depend strongly on the functional, and whose real carriers often hop as small polarons."}}, "run_times": {"this_property": ["r²SCAN+rVV10 single point with band energies (8 atoms, 32 k-points, bands at 46 k-points): 11 s on 4 vCPUs (Intel Xeon).", "r²SCAN+rVV10 single point with band energies, 5 runs (8 atoms, 32 k-points): from 5 s (bands at 99 k-points) to 15 s (bands at 277 k-points) on 16 vCPUs, summing to 41 s.", "BoltzTraP2, band interpolation and Boltzmann transport (8 atoms, 2 bands, 649 irreducible k-points): 13 s on 4 vCPUs (Intel Xeon).", "Together these used 13 vCPU-minutes."]}}